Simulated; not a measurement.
{"formula": "YGaSn", "space_group": "P3m1", "property": "plasma frequency and Fermi velocity", "method": {"name": "r²SCAN", "program": "The DFT code and BoltzTraP2 26.3.1", "known_error": "In our tests on 28 metals, its plasma frequencies missed the measured ones by 13% in the median and were mostly too high, most of all in the magnets Fe and FeSn, at 1.7 and 2.6 times the measured."}, "notes": ["BoltzTraP2 interpolated the bands from 14112 irreducible k-points. The sums over the Fermi surface are at 300 K, without spin–orbit coupling. The plasma frequency is Drude's, unscreened. All electrons are taken to have one mean free path λ, which isn't calculated. Correlations that make electrons heavier are left out."], "structure": {"cell": {"a": 4.332, "c": 4.491}, "sites": [["Y", "1a", 0, 0, 0], ["Ga", "1b", "1/3", "2/3", 0.3404], ["Sn", "1c", "2/3", "1/3", 0.5623]], "relaxed_in": "r²SCAN", "starting_structure": "a calculated one from the Alexandria database"}, "values": {"plasma_frequency_eV": 1.52, "rms_fermi_velocity_1e5_m_per_s": 7.01, "resistivity_times_mean_free_path_1e-16_ohm_m2": 155, "lowest_plasma_frequency_eV": 1.5, "highest_plasma_frequency_eV": 1.58, "resistivity_times_mean_free_path_along_best_axis_1e-16_ohm_m2": 148, "resistivity_times_mean_free_path_along_worst_axis_1e-16_ohm_m2": 159}, "ground_state": {"method": "r²SCAN", "program": "dft", "energy_above_hull_meV_per_atom": 81, "magnetic_order": "none"}, "notes_on_the_results": {"notes": ["The plasma frequency is 1.50 eV in the ab plane and 1.58 along c, with a root mean square of 1.52. On their own k-mesh, these sums have 0.044 states per eV and atom at the Fermi level.", "The resistivity times λ is 159 × 10⁻¹⁶ Ω m² in the ab plane and 148 along c, with a harmonic mean of 155."]}, "run_times": {"this_property": ["r²SCAN single point with band energies, 8 runs (3 atoms, 9×9×9 k-mesh): from 13 s (bands at 126 k-points) to 39 s (bands at 320 k-points) on 4 vCPUs (Intel Xeon), summing to 2.9 min.", "r²SCAN single point with band energies, 7 runs (3 atoms, 9×9×9 k-mesh): from 13 s (bands at 2,083 k-points) to 38 s (bands at 3,528 k-points) on 16 vCPUs (Intel Xeon), summing to 3.2 min.", "BoltzTraP2, band interpolation and Boltzmann transport, 4 runs (3 atoms): from 3 s (2 bands, 126 irreducible k-points) to 24 s (3 bands, 2,083 irreducible k-points) on 4 vCPUs (AMD EPYC), summing to 38 s.", "BoltzTraP2, band interpolation and Boltzmann transport, 2 runs (3 atoms, 3 bands): 2.8 min (6,776 irreducible k-points) and 10 min (14,112 irreducible k-points) on 32 vCPUs.", "Together these used 7.9 vCPU-hours."]}}